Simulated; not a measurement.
{"formula": "CdBiSb", "space_group": "P3m1", "property": "plasma frequency and Fermi velocity", "method": {"name": "r²SCAN+rVV10", "program": "The DFT code and BoltzTraP2 26.3.1", "known_error": "In our tests on 28 metals, its plasma frequencies missed the measured ones by 13% in the median and were mostly too high, most of all in the magnets Fe and FeSn, at 1.7 and 2.6 times the measured."}, "notes": ["BoltzTraP2 interpolated the bands from 606 irreducible k-points. The sums over the Fermi surface are at 300 K, without spin–orbit coupling. The plasma frequency is Drude's, unscreened. All electrons are taken to have one mean free path λ, which isn't calculated. Correlations that make electrons heavier are left out."], "structure": {"cell": {"a": 4.304, "c": 5.445}, "sites": [["Cd", "1a", 0, 0, 0], ["Bi", "1b", "1/3", "2/3", 0.3543], ["Sb", "1c", "2/3", "1/3", 0.6916]], "relaxed_in": "r²SCAN+rVV10", "starting_structure": "a calculated one from the Alexandria database"}, "values": {"plasma_frequency_eV": 6.02, "rms_fermi_velocity_1e5_m_per_s": 9.97, "resistivity_times_mean_free_path_1e-16_ohm_m2": 14.5, "lowest_plasma_frequency_eV": 5.87, "highest_plasma_frequency_eV": 6.31, "resistivity_times_mean_free_path_along_best_axis_1e-16_ohm_m2": 13.6, "resistivity_times_mean_free_path_along_worst_axis_1e-16_ohm_m2": 15.0}, "ground_state": {"method": "r²SCAN+rVV10", "program": "dft", "energy_above_hull_meV_per_atom": 123, "magnetic_order": "none"}, "notes_on_the_results": {"notes": ["The plasma frequency is 5.87 eV in the ab plane and 6.31 along c, with a root mean square of 6.02. On their own k-mesh, these sums have 0.41 states per eV and atom at the Fermi level.", "The resistivity times λ is 15.0 × 10⁻¹⁶ Ω m² in the ab plane and 13.6 along c, with a harmonic mean of 14.5."]}, "run_times": {"this_property": ["r²SCAN+rVV10 single point with band energies, 4 runs (3 atoms, 486 k-points): from 13 s (bands at 101 k-points) to 23 s (bands at 320 k-points) on 4 vCPUs (AMD EPYC), summing to 71 s.", "r²SCAN+rVV10 single point with band energies (3 atoms, 486 k-points, bands at 606 k-points): 8 s on 16 vCPUs (AMD EPYC).", "BoltzTraP2, band interpolation and Boltzmann transport, 3 runs (3 atoms, 3 bands): from 7 s (101 irreducible k-points) to 9 s (606 irreducible k-points) on 4 vCPUs (AMD EPYC), summing to 23 s.", "Together these used 8.4 vCPU-minutes."]}}